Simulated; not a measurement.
{"formula": "ZnNiPtO4", "space_group": "Imma", "property": "Bader charges", "method": {"name": "r²SCAN+U (U = 2.4 eV on Ni), with Bader's analysis of the density", "program": "our DFT code", "known_error": "In our tests on over 100 crystals, our DFT code's and VASP's mean charges of an element differed by 0.01 e in the median, and by about 0.3 e at most, in perchlorates, where our DFT code's match a calculation with all the electrons."}, "notes": ["Sites are numbered by element in the order of the structure's list, and are given only where an element's atoms differ by 0.05 e or more.", "A Bader charge is not an oxidation state: in a salt it's usually smaller, and in an alloy it also counts how the atoms share the space.", "Our own script averages the atoms' charges, and gives any maximum of the density on a bond between two like atoms of a non-metal or metalloid to those atoms.", "The values leave out spin–orbit coupling.", "The remaining notes are on the crystal's structure and ground state.", "In our tests on oxides of divalent Mn or Ni, the gap in r²SCAN with a U was mostly too narrow, by up to 1.8 eV.", "r²SCAN+U can choose the wrong magnetic order, or give one to a crystal that really has none."], "values": {"mean_charges_e": {"Zn": 1.33, "Ni": 1.33, "Pt": 1.59, "O": -1.06}, "charges_of_unlike_sites_e": {"O1": -1.12, "O2": -1.0}, "mean_basin_volumes_Å3": {"Zn": 11.1, "Ni": 8.5, "Pt": 12.3, "O": 11.2}}, "structure": {"cell": {"a": 5.863, "b": 6.121, "c": 8.557}, "sites": [["Zn", "4e", 0, 0.25, 0.6457], ["Ni", "4c", 0.25, 0.25, 0.25], ["Pt", "4a", 0, 0, 0], ["O", "8h", 0, 0.0196, 0.2359], ["O", "8i", 0.2276, 0.25, 0.0036]], "relaxed_in": "r²SCAN+U (U = 2.4 eV on Ni)", "starting_structure": "a calculated one from the Alexandria database"}, "ground_state": {"method": "r²SCAN+U", "program": "our DFT code", "energy_above_hull_meV_per_atom": 0, "magnetic_order": "antiferromagnetic"}, "run_times": {"this_property": ["Our DFT code, r²SCAN+U single point with Bader charges (28 atoms, 144 k-points, spin-polarised): 55 s on 16 vCPUs (AMD EPYC)."]}}